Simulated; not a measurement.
{"film": "amorphous In–Ga–Zn oxide (In:Ga:Zn = 3:1:1)", "defect": "one N in place of an O", "series": "N atoms in place of O in amorphous In–Ga–Zn oxide (In:Ga:Zn = 3:1:1), from site to site", "method": "Plane-wave PAW DFT in our DFT code, at the one k-point (¼, ¼, ¼) and at the film's own fixed lattice. r²SCAN found the structures, with the middle of a smooth cutoff at 330 eV in the searches and then at 540 eV. HSE06, DD-PBE0 and HISS are single points at those structures, at 510 eV. DD-PBE0 has 1/ε∞ = 0.26 of exact exchange, by the film's calculated ε∞, and HISS is a double range-separated hybrid. An even number of electrons was relaxed without spin, and then tested for a lower magnetic state in r²SCAN, but not in the hybrids. \"HSE06, relaxed\" is no single point, but has each structure converged again in HSE06. At each charge DFT relaxed starting structures about the site. Where a first round of those gave a form of the wanted sort, with an even number of electrons, a learned potential proposed more. The lowest form of that sort was taken, which needn't be the lowest in the cell. Where hops were searched, it then settled, step by step, into any lower minimum that it reaches with its charge kept, either over less than 0.2 eV or, if that minimum is no hop away, by a way no higher than its lowest hop. The film wasn't annealed about it. At −1 it's the ion N³⁻ at the chosen O's site, or within 2.5 Å of it. At 0 that N has one hole, and at +1 it's bonded to a neighbouring O, wherever the two then lie. A lone N with two holes, or one that is bonded to several O, wasn't searched. A single hole counts as trapped if two atoms have at least 0.45 of its spin in r²SCAN, by Hirshfeld's moments. r²SCAN tends to spread a hole, and to distort the film too little about it. It may find none where a hybrid would, and the hybrids' single points may bind one too weakly. That, or a missed form, would make the correlation energy U too low. A formation energy has the Fermi level at the same method's conduction edge, counts N from ½N₂ and O from ½O₂ at rest, and has Kumagai and Oba's correction for a charge's images. A level (q/q′) is the Fermi level at which those charges' lowest forms tie. Unless they say otherwise, levels are counted from the same method's conduction edge in the perfect cell, with its atoms at rest, so a positive one is in the band. The valence edge is that cell's highest filled level, and a level under it means that the holes would rather be in the band. Two charges' forms may lie at different places, and what is calculated from both then includes the energy of that move. The edges are from a 2×2×2 mesh through Γ. Electrons that spread over more than a quarter of the atoms are the band's, and give no value. Atoms' charges and spins, lengths and harmonic wavenumbers are r²SCAN's, the last with all but the defect's own atoms held. A free energy adds the ideal gases, those atoms' modes and an O₂'s spin states, less the chosen O's three modes for each O of the film that those atoms include or replace, and no other change in the film's vibrations or edges. To see whether the glass itself had relaxed, each of r²SCAN's forms was undone and relaxed, which can miss a gain. A form one hop away wasn't, and may include one. It's the end of a hop that was recorded, and others may end lower. In, Ga and Zn count as bonded to O, F or N within 2.65, 2.35 and 2.5 Å, and to Cl within 0.35 more. Two anions are bonded within 2.1 Å, or 2.3 with Cl. A metal's count of O leaves out an added O₂. Its bond to O is broken or made if it passes that length by 0.15 Å on both sides. Coordinates are in Å from the middle of the defect's anions, or from the O that has most of a lone hole, as are a form's distances to the chosen site and to other forms. The film's change leaves out any atom that is added or taken out, with its bonds.", "film's_making": "The film is modelled by 8 cubic, periodic and stoichiometric cells of 168 atoms, with no surface and no hydrogen of their own. A learned potential cooled each from a melt, at 10 K/ps from 1,900 to 700 K, at no pressure. r²SCAN relaxed the cells to zero pressure, though a cube keeps a shear stress of about 1 GPa, and aged them: it put a vacancy (neutral, and +2) or a proton at each O, or a hydride beside each metal atom, relaxed, undid that and relaxed again, and kept any form that was over 0.04 eV lower with no O–O or metal–metal bond. A wider search can still find lower ones. A sputtered or ALD film isn't made so, and its structure may differ.", "known_errors": "At 30 sites of ten such defects in three compositions, r²SCAN's search was repeated with up to twice the starts and other random shakes. Of their 55 forms, 51 kept their energy within 0.05 eV. The other four differed by 0.3 to 0.5 eV (20 to 35% of r²SCAN's mean gap), two each way, so a search can miss a lower form. In cells four times as large, relaxed again in r²SCAN at the lower cutoff and with no new search, 55 formation energies moved by 0.13 eV, and 39 levels by 0.12 (root mean squares; both about 9% of that gap). Those of charged added O, of two holes and of two trapped electrons moved by up to 0.5. At the same structures, 16 r²SCAN levels differed in VASP by 0.04 eV, and 47 formation energies by 0.08 (root mean squares; 3 and 6% of that gap). From each method's conduction edge, 27 two-electron levels of added O, and of N, F or Cl in an O's place, lay on average 0.60 eV higher in r²SCAN than in the RPA with G₀W₀'s edge, and 0.42 higher in HSE06 (20 and 14% of G₀W₀'s gap). DD-PBE0's and HISS's differed from the RPA's by 2 and 4% of it (root mean squares).", "lab_check": "No energy or level of this defect in an amorphous film was compared with a measurement, so those and their trends with composition are unchecked. In crystals, the enthalpies of making Zn₃N₂, GaN and InN from their metals' oxides and N₂, with O₂ given off, were compared with measured ones, at 298 K and with r²SCAN's harmonic modes. HSE06's were 8% too low (0.39 eV for each N; a root mean square), which misses our bar of 0.2 eV, DD-PBE0's 8%, r²SCAN's 6% and HISS's 3%. HSE06's changes between metals were off by 22% of the measured changes, within our bar of 50%. In crystalline ZnO, the (0/−1) level's depth under the conduction edge was compared with a measured optical threshold. HSE06's was 45% too shallow (0.95 eV), which misses our bar of 0.3 eV, r²SCAN's 72%, DD-PBE0's 30% and HISS's 27%, though a threshold can overstate a level's depth. There HSE06 puts most of the neutral form's hole on N, as is observed. The level's change between oxides is unchecked. HSE06's gap of amorphous InGaZnO₄ is 21% under measured ones, and DD-PBE0's and HISS's are 8 to 9% over.", "cell": {"atoms": "In42 Ga14 Zn14 O98", "side_Å": 12.97, "film's_density_g/cm³": 6.27}, "site": "cell 8, site 108 (In2Zn), an O that was chosen at random, apart from its cell's others, though its defect then led to a lower form of the cell", "that_O_in_the_perfect_film": {"its_metals_(and_how_many_O_each_has)": "Zn at 1.92 Å (4 O), In at 2.06 Å (5 O), In at 2.08 Å (5 O)", "Bader_charge_e": -1.3, "electron's_potential_energy_over_the_mean_at_O_eV": 0.08, "atoms_within_3.5_Å_of_it_xyz": "O 0.00 0.00 0.00; Zn -0.01 1.91 0.11; In 1.47 -0.52 -1.34; In -1.78 -0.94 0.52; O -0.56 -2.60 0.98; In 0.73 -1.70 2.37; O -3.00 0.54 -0.20; O 3.06 -0.43 0.10; O -1.43 -0.86 2.67; O 1.70 2.59 0.76; O -0.64 2.71 -1.56; O 2.08 1.33 -2.09; O -0.87 2.59 1.81; O 1.73 0.02 2.87; O 1.65 -2.57 -1.44; Zn -1.45 1.09 2.91; Zn -2.55 1.71 -1.65"}, "cell's_gap_eV": {"r²SCAN": 1.11, "HSE06": 2.15, "DD-PBE0": 2.94, "HISS": 3.03, "HSE06, relaxed": 2.22}, "calculated_static_permittivity_in_the_correction": 13.9, "charges": [{"charge": "+1", "starting_structures": "34", "it_is": "N bonded to an O", "bonds": ["O–N at 1.517 Å"], "its_anions": [{"atom": "O", "its_metals_(and_how_many_O_each_has)": "Zn at 2.00 Å (4 O), In at 2.21 Å (5 O), In at 2.64 Å (5 O)", "Bader_charge_e": -0.88}, {"atom": "N", "its_metals_(and_how_many_O_each_has)": "Zn at 1.93 Å (3 O), In at 2.12 Å (3 O), In at 2.16 Å (5 O)", "Bader_charge_e": -0.88}], "from_the_chosen_site_Å": 1.13, "film's_change": {"furthest_move": "O by 2.94 Å", "move_over_0.5_Å": "9 O, 4 In and 1 Ga", "bonds_broken": "9 In–O, 3 Ga–O and 2 Zn–O", "bonds_made": "7 In–O, 4 Ga–O and 2 Zn–O"}, "atoms_within_3.5_Å_xyz": "O 0.24 -0.06 0.72; N -0.24 0.06 -0.72; Zn 0.13 1.94 -0.97; In -1.88 -1.28 -0.29; Zn -1.10 0.96 1.81; In 1.26 -0.65 -2.04; In 0.97 -2.07 1.28; O -0.35 -2.68 -0.22; O -0.75 2.58 0.76; O 1.91 2.42 -0.23; O 2.40 -0.65 1.95; O -2.05 -1.53 1.87; In 3.07 0.85 0.52; O 3.05 -0.73 -0.87; O -3.09 0.02 -1.39", "its_own_atoms'_wavenumbers_cm⁻¹": [781, 648, 569, 459, 297, 254], "highest_filled_Kohn–Sham_level,_where_it's_over_the_valence_edge_and_lies_at_the_defect,_from_the_conduction_edge_eV": {"r²SCAN": -0.77, "HSE06": -1.75, "DD-PBE0": -2.53, "HISS": -2.63, "HSE06, relaxed": -1.65}, "formation_energy_eV": {"r²SCAN": 4.73, "HSE06": 4.86, "DD-PBE0": 5.23, "HISS": 5.59, "HSE06, relaxed": 4.9}, "of_which_the_images'_correction_in_r²SCAN_eV": 0.08, "to_add_for_a_free_energy_eV": {"against": "1 bar of N₂ and 0.2 bar of O₂"}}, {"charge": "0", "starting_structures": "10, of which 2 shared their charge with a band, or had no bond to hold it and 1 spread the hole over many atoms", "its_anions": [{"atom": "N", "its_metals_(and_how_many_O_each_has)": "Zn at 1.90 Å (3 O), In at 2.09 Å (4 O), In at 2.09 Å (4 O)", "Bader_charge_e": -1.12, "spin": 0.8}], "atoms_with_at_least_0.1_of_the_hole's_spin": [{"atom": "N", "its_metals_(and_how_many_O_each_has)": "Zn at 1.90 Å (3 O), In at 2.09 Å (4 O), In at 2.09 Å (4 O)", "Bader_charge_e": -1.12, "spin": 0.8, "is_the_defect's_own_atom": true}], "from_the_chosen_site_Å": 0.32, "film's_change": {"furthest_move": "In by 0.76 Å", "move_over_0.5_Å": "1 In", "bonds_broken": "1 In–O", "bonds_made": "1 In–O"}, "atoms_within_3.5_Å_xyz": "N 0.00 0.00 0.00; Zn 0.15 1.86 0.37; In 1.64 -0.62 -1.13; In -1.60 -0.97 0.93; O -2.87 0.48 0.08; O -0.14 -2.46 1.57; O -0.45 2.70 -1.31; Zn -2.36 1.64 -1.36; O 2.27 1.25 -1.87; O 3.18 -0.53 0.38; O -1.53 0.73 -2.80; O 1.86 2.54 1.04; O -0.72 2.56 2.07; O 0.87 -0.70 -3.23; In 0.35 1.58 -3.02; O 1.84 -2.68 -1.19", "formation_energy_eV": {"r²SCAN": 4.49, "HSE06": 4.55, "DD-PBE0": 4.55, "HISS": 4.62, "HSE06, relaxed": 4.55}}, {"charge": "−1", "starting_structures": "34", "it_is": "a nitride ion", "its_anions": [{"atom": "N", "its_metals_(and_how_many_O_each_has)": "Zn at 1.96 Å (3 O), In at 2.09 Å (4 O), In at 2.09 Å (4 O), In at 2.25 Å (5 O)", "Bader_charge_e": -1.54}], "from_the_chosen_site_Å": 0.39, "film's_change": {"furthest_move": "O by 1.11 Å", "move_over_0.5_Å": "1 O", "bonds_broken": "1 In–O"}, "atoms_within_3.5_Å_xyz": "N 0.00 0.00 0.00; Zn -0.12 1.95 -0.08; In 1.33 -0.29 -1.58; In -1.94 -0.77 0.06; In 0.51 -1.24 1.82; O -1.02 -2.63 0.82; O -1.67 -0.67 2.36; O 3.08 -0.16 -0.26; O 1.72 0.28 2.59; O -3.04 0.94 -0.40; O 1.59 2.80 0.45; O 1.51 -2.37 -1.73; Zn -1.63 1.29 2.58; O -0.96 2.83 1.56; In 2.92 1.40 1.12; O -0.70 2.89 -1.77; O 1.99 1.56 -2.38", "its_own_atoms'_wavenumbers_cm⁻¹": [671, 537, 434], "highest_filled_Kohn–Sham_level,_where_it's_over_the_valence_edge_and_lies_at_the_defect,_from_the_conduction_edge_eV": {"DD-PBE0": -2.62, "HISS": -2.67, "HSE06, relaxed": -1.89}, "formation_energy_eV": {"r²SCAN": 4.11, "HSE06": 3.96, "DD-PBE0": 3.64, "HISS": 3.86, "HSE06, relaxed": 3.9}, "of_which_the_images'_correction_in_r²SCAN_eV": 0.1, "to_add_for_a_free_energy_eV": {"against": "1 bar of N₂ and 0.2 bar of O₂"}}], "between_the_charges'_forms_in_r²SCAN_Å": {"+1 and 0": 1.4, "+1 and −1": 1.0, "0 and −1": 0.7}, "levels_from_the_conduction_edge_eV": {"(+1/−1)": {"r²SCAN": -0.31, "HSE06": -0.45, "DD-PBE0": -0.79, "HISS": -0.87, "HSE06, relaxed": -0.5}, "(+1/0)": {"r²SCAN": -0.24, "HSE06": -0.31, "DD-PBE0": -0.68, "HISS": -0.97, "HSE06, relaxed": -0.36}, "(0/−1)": {"r²SCAN": -0.38, "HSE06": -0.59, "DD-PBE0": -0.91, "HISS": -0.76, "HSE06, relaxed": -0.65}}, "those_levels_over_the_valence_edge_eV": {"(+1/−1)": {"r²SCAN": 0.79, "HSE06": 1.7, "DD-PBE0": 2.14, "HISS": 2.17, "HSE06, relaxed": 1.72}, "(+1/0)": {"r²SCAN": 0.86, "HSE06": 1.84, "DD-PBE0": 2.26, "HISS": 2.06, "HSE06, relaxed": 1.86}, "(0/−1)": {"r²SCAN": 0.73, "HSE06": 1.56, "DD-PBE0": 2.02, "HISS": 2.27, "HSE06, relaxed": 1.58}}, "correlation_energy_U,_the_second_electron's_level_less_the_first's_eV": {"r²SCAN": -0.14, "HSE06": -0.29, "DD-PBE0": -0.24, "HISS": 0.21, "HSE06, relaxed": -0.29}, "stablest_of_these_charges_at_the_conduction_edge,_before_any_hop": {"r²SCAN": "−1", "HSE06": "−1", "DD-PBE0": "−1", "HISS": "−1", "HSE06, relaxed": "−1"}, "those_methods_agree_on_it": true, "notes": ["Adding this defect and undoing it lowered the cell by 0.26 eV in r²SCAN, so the search began again from the lower cell, in which the chosen O may have moved, and all values are counted from that.", "At charge +1, a lower form was kept from the search before that. Its film's change may include the difference between the two cells.", "At charge +1, the film doesn't go back once the defect is undone, but in r²SCAN stays 0.09 eV over where it began."], "note_on_the_runs": "A run of rough relaxations has up to four, with the time of all and the steps of the longest.", "run_times": ["rough r²SCAN relaxations of a search, in our DFT code, 69 runs (168 atoms): 57 to 2,545 s each on 4 vCPUs (AMD EPYC, Intel Xeon).", "relaxations with a learned potential, and not DFT, 4 runs (168 atoms): 6 to 8 s each on one shared H100.", "r²SCAN relaxation and single point, in our DFT code, 7 runs (168 atoms): 161 to 801 s each on 8 vCPUs (AMD EPYC, Intel Xeon).", "single points in HSE06, DD-PBE0, HISS, with the search for lower states, in our DFT code, 3 runs (168 atoms): 42 to 91 s each on one H100.", "HSE06 relaxation and single point, in our DFT code, 3 runs (168 atoms): 24 to 44 s each on one H100.", "r²SCAN force constants by finite differences, in our DFT code, 3 runs (168 atoms): 312 to 952 s each on 8 vCPUs (AMD EPYC, Intel Xeon).", "single points in HSE06, DD-PBE0, HISS, with the search for lower states, in our DFT code (168 atoms): 653 s on 16 vCPUs (Intel Xeon).", "HSE06 relaxation and single point, in our DFT code (168 atoms): 551 s on 16 vCPUs (AMD EPYC).", "the molecule N₂ in each method, with its modes, in our DFT code (2 atoms): 130 s on 8 vCPUs (AMD EPYC).", "the molecule O₂ in each method, in our DFT code (2 atoms): 46 s on one H200.", "rough r²SCAN relaxations of a search, in our DFT code (168 atoms): 62 s on 8 vCPUs (AMD EPYC).", "single points in r²SCAN, HSE06, DD-PBE0, HISS, with the search for lower states, in our DFT code (168 atoms): 135 s on one H100.", "single points in HSE06, with the search for lower states, in our DFT code (168 atoms): 43 s on one H100."]}